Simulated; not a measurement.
{"formula": "Y4C", "space_group": "P-3m1", "property": "magnetic ground state among collinear orders", "method": {"name": "r²SCAN", "program": "dft", "known_error": "On metals with no moment on V to Ni or in an f shell in our tests, it told rightly whether a magnet has a net moment or is an antiferromagnet in 4 of 7, gave moments to 7 of 18 that have no magnetic order, and made weak magnets' moments several times too large. Its competing phases and elements may have used any of our builds. Put on one zero, their energies agreed within 0.13 meV per atom in nine of ten, but about one magnetic run in fifty ended in another state."}, "notes": ["The moments are spins alone, and a site's is that within a sphere whose radius is about 0.4 of its atom's shortest bond.", "A label such as Y1 counts that element's sites, in the structure's order.", "The polarisation is averaged over about 0.1 eV.", "r²SCAN can give a metal moments that are too large, or that the real one lacks, and can choose the wrong order."], "caution": "Some of these results are doubtful; see the notes after them.", "values": {"magnetic_order": "ferromagnetic", "kind_of_order_is_decided_in_this_method": false, "net_moment_μB_per_formula_unit": 1.6, "magnetisation_T": 0.13, "site_moments_μB": {"Y1": 0.05, "Y2": 0.34}, "spin_polarisation_at_fermi_level_percent": 9, "list_of_orders": [{"order": "parallel spins", "energy_meV_per_magnetic_atom": 0}, {"order": "spins opposed in 1/3 of the Y2–Y2 pairs at 5.02 Å and all at 9.86 Å (0.3 μB on only half of the Y)", "energy_meV_per_magnetic_atom": 1.2}, {"order": "spins opposed in none of the Y2–Y2 pairs at 5.02 Å and all at 9.86 Å", "energy_meV_per_magnetic_atom": 3.5}, {"order": "no moments", "energy_meV_per_magnetic_atom": 61}]}, "structure": {"cell": {"a": 3.584, "c": 12.471}, "sites": [["Y", "2d", "1/3", "2/3", 0.1079], ["Y", "2d", "1/3", "2/3", 0.3863], ["C", "1a", 0, 0, 0]], "relaxed_in": "r²SCAN", "starting_structure": "a calculated one from the Alexandria database"}, "ground_state": {"method": "r²SCAN", "program": "dft", "energy_above_hull_meV_per_atom": 86}, "notes_on_the_results": {"notes": ["By their coarse meshes of k-points, the list's energies can be several meV off.", "In a separate calculation of its elastic constants at 0 K, a strain lowered the structure's energy, so it came out mechanically unstable. These values are for it undistorted.", "The magnetic order is undecided, since the lowest states are too close to rank with confidence. One of them has opposed spins and no net moment, and the values are for another.", "No state is clearly lower than this one, of those found from ten collinear starts. The list's distances and energies, per magnetic atom, are from rougher runs with fewer k-points, on the structure relaxed from parallel spins. With the full k-points, and relaxed only where that promised a gain, the best other state lies 0.3 meV per magnetic atom higher. One rougher run, whose opposed spins are slight within the atomic spheres, ended 1.8 meV per magnetic atom below parallel spins, and isn't counted among the other states. The atoms that count as magnetic here are half of the Y."]}}